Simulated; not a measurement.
{"material": "amorphous Ge₄₀Sb₂₆Se₂₀Te₁₄", "family": "selector and phase-change alloys", "design": {"base": "Ge", "second": "Te", "second_percent": 14, "third": "Se", "third_percent": 20, "fourth": "Sb", "fourth_percent": 26}, "nominal_atomic_percent": {"Ge": 40.0, "Sb": 26.0, "Se": 20.0, "Te": 14.0}, "method": "One cell of this glass, which learned potentials quenched from the melt and DFT then relaxed. One cell's values scatter about the glass's. The melts were cooled under a load, which was chosen to bring six trial glasses near their measured densities. So fast a quench leaves more disorder than a real glass has, and the composition may really crystallise or unmix. VASP then calculated the cells in r²SCAN+rVV10 at one k-point, without spin. A learned potential proposes how the ions follow a strain or a field, and directions in which it slides are pinned. That can leave one cell's modulus a fifth too high. The moduli are Voigt's averages, an upper bound. Neighbours are counted within 0.4 Å of the sum of their covalent radii but not across four-membered rings, and their means are over the atoms. The mean bond length averages each kind of bond's median. The formation energy is from the elements' crystals and molecules, with no correction. The electrons' responses are plain r²SCAN's. The spectrum is of independent electrons on a finer mesh, with the empty bands raised by HSE06's shift. Tauc's line is fitted where α is 100,000 to 400,000 per cm. The index is at 1550 nm, from that spectrum alone. The index leaves out the defects' absorption, below the Tauc gap or under 0.25 eV in r²SCAN. A nearly gapless cell's index can be a fifth from the others'.", "check_against_measurements": {"summary": "Against measurements on chalcogenide films and glasses, this method's mean error, and its root-mean-square error in a change, were: density 3% low and 4% (32 cases, and 1 with no value); Young's modulus 14% low and 20% (32 cases); index 7% high and 11% (18 cases); dielectric constant κ 4% high and 24% (8 cases, and 2 with no value); Tauc gap 22% low and 29% (27 cases). Over amorphous materials of all sorts, they were 1% high and 2% for 50 bond lengths, and 1% high and 13% for 53 coordination numbers. Between like materials the Tauc gap did no better than predicting no change. There were too few cases to judge dielectric constant κ. No formation energy or thermal conductivity was compared.", "properties": {"density": {"bar": "met", "least_change_taken_as_resolved": "10%"}, "Young's modulus": {"bar": "missed, with an error in a change of 20%, against a bar of 13% and 44% for predicting no change", "least_change_taken_as_resolved": "22%"}, "refractive index": {"bar": "missed, with an error in a change of 11%, against a bar of 3.5% and 22% for predicting no change", "least_change_taken_as_resolved": "13%"}, "mean bond length": {"bar": "missed, with an error in a change of 2.7% among films, against a bar of 2% and 22% for predicting no change", "least_change_taken_as_resolved": "4%"}, "mean coordination number": {"bar": "missed, with an error in a change of 13% (15% among films), against a bar of 10% and 69% for predicting no change", "least_change_taken_as_resolved": "17%"}}, "failed": {"Tauc gap, between like materials": "an error in a change of 29%, against a bar of 9% and 24% for predicting no change"}}, "atoms_in_the_cell": {"Ge": 40, "Sb": 26, "Se": 20, "Te": 14}, "density_g_per_cm3": 5.382, "youngs_modulus_gpa": 31.103, "mean_coordination": 3.04, "mean_bond_length_angstrom": 2.614, "formation_energy_ev_per_atom": 0.016, "bulk_modulus_gpa": 23.483, "shear_modulus_gpa": 12.157, "failures": [], "structure_from_the_learned_potential": {"cubic_cell_side_angstrom": 14.3, "positions_angstrom": {"Ge": [[3.563, 7.597, 2.661], [13.641, 4.707, 12.908], [11.858, 1.107, 0.331], [0.362, 13.214, 13.51], [6.331, 2.21, 7.475], [4.919, 12.92, 9.086], [0.888, 4.973, 0.499], [6.976, 4.237, 6.194], [8.53, 6.841, 13.225], [2.586, 3.536, 10.255], [12.038, 11.551, 4.735], [8.13, 0.583, 7.191], [4.061, 1.698, 6.862], [4.646, 0.22, 10.905], [0.511, 4.816, 10.713], [1.092, 11.296, 12.196], [8.961, 1.872, 10.363], [2.446, 6.839, 14.011], [2.401, 1.154, 10.733], [0.891, 1.154, 12.632], [8.339, 9.016, 0.107], [0.99, 10.747, 6.607], [3.495, 5.725, 7.346], [12.006, 2.826, 12.891], [9.789, 3.405, 12.092], [3.736, 1.923, 4.451], [9.913, 1.86, 4.095], [5.615, 2.726, 1.711], [5.671, 8.796, 14.112], [1.841, 2.616, 0.206], [5.076, 5.722, 5.375], [10.767, 5.683, 5.846], [5.942, 8.08, 5.055], [1.162, 0.988, 2.003], [10.779, 8.664, 9.574], [13.394, 8.912, 10.859], [9.219, 11.093, 2.85], [2.611, 3.475, 7.81], [8.432, 10.875, 5.201], [0.994, 7.207, 10.339]], "Sb": [[10.311, 12.01, 6.734], [12.895, 3.95, 9.131], [12.158, 6.805, 7.821], [10.341, 1.784, 8.065], [3.789, 10.999, 12.599], [12.499, 3.887, 4.899], [3.177, 13.486, 7.125], [9.359, 6.064, 3.506], [7.516, 10.034, 11.07], [0.213, 2.544, 7.181], [10.019, 5.93, 11.193], [7.896, 2.818, 13.871], [11.418, 13.765, 9.526], [4.791, 4.704, 11.221], [13.944, 8.203, 6.041], [6.277, 2.345, 10.176], [0.927, 0.116, 8.749], [13.678, 6.548, 2.139], [6.055, 12.031, 5.462], [7.579, 12.678, 8.599], [4.54, 9.78, 6.498], [13.068, 1.491, 10.926], [5.137, 11.519, 2.746], [11.55, 4.592, 2.231], [8.966, 13.607, 11.054], [0.488, 5.757, 4.68]], "Se": [[14.128, 9.489, 13.115], [11.137, 12.512, 2.743], [2.996, 7.448, 11.73], [11.697, 10.105, 7.783], [4.686, 6.439, 0.505], [9.8, 8.907, 1.974], [1.433, 1.364, 4.347], [4.872, 0.607, 2.864], [14.11, 12.489, 5.329], [8.061, 3.641, 4.018], [6.488, 7.683, 11.985], [13.119, 1.464, 2.309], [8.407, 0.029, 4.888], [5.83, 8.903, 2.749], [1.933, 7.473, 8.083], [8.312, 8.878, 8.971], [7.849, 5.185, 0.557], [4.859, 13.377, 12.98], [4.152, 2.675, 13.961], [2.088, 8.771, 1.095]], "Te": [[8.414, 8.35, 5.731], [8.988, 4.994, 7.651], [12.008, 6.749, 13.013], [12.303, 9.053, 3.965], [1.484, 12.766, 1.5], [9.907, 10.08, 12.578], [2.601, 9.998, 4.504], [4.223, 10.526, 9.859], [0.058, 11.229, 9.851], [3.907, 4.348, 3.369], [9.413, 1.112, 1.36], [12.064, 13.043, 13.566], [5.543, 6.138, 8.88], [7.459, 12.131, 1.248]]}}, "structure_relaxed_by_dft": {"cubic_cell_side_angstrom": 14.28, "positions_angstrom": {"Ge": [[3.735, 7.47, 2.86], [13.627, 4.708, 12.816], [11.843, 1.111, 0.398], [0.208, 13.138, 13.416], [6.345, 2.356, 7.461], [5.022, 12.917, 9.101], [0.8, 4.88, 0.501], [6.801, 4.636, 6.57], [8.578, 6.918, 13.137], [2.571, 3.494, 10.149], [12.067, 11.408, 4.827], [8.172, 0.771, 7.158], [4.105, 1.748, 6.757], [4.655, 0.23, 10.91], [0.529, 4.83, 10.609], [1.027, 11.246, 12.136], [9.016, 1.886, 10.403], [2.488, 6.668, 14.093], [2.375, 1.125, 10.757], [0.789, 1.106, 12.626], [8.382, 9.159, 14.268], [1.146, 10.576, 6.645], [3.44, 5.775, 7.117], [12.001, 2.841, 12.925], [9.763, 3.429, 12.186], [3.772, 1.741, 4.302], [9.922, 2.167, 4.075], [5.342, 2.959, 1.597], [5.528, 8.579, 14.155], [1.763, 2.513, 0.289], [4.964, 5.751, 5.0], [10.903, 5.68, 5.884], [6.053, 8.048, 5.298], [1.11, 0.761, 2.028], [9.887, 8.65, 9.543], [13.237, 8.823, 10.907], [9.383, 11.081, 2.771], [2.594, 3.504, 7.673], [8.5, 10.897, 5.111], [0.985, 7.234, 10.351]], "Sb": [[10.296, 12.051, 6.744], [12.933, 4.121, 8.911], [12.242, 6.853, 7.897], [10.401, 1.883, 8.085], [3.72, 11.056, 12.727], [12.591, 3.861, 4.77], [3.245, 13.51, 7.173], [9.441, 6.13, 3.59], [7.033, 10.127, 11.274], [0.234, 2.464, 7.07], [10.082, 5.879, 11.147], [7.822, 2.987, 14.002], [11.484, 13.772, 9.548], [4.76, 4.604, 11.211], [14.1, 8.086, 6.117], [6.3, 2.347, 10.149], [0.934, 0.095, 8.718], [13.668, 6.601, 2.122], [6.126, 12.142, 5.21], [7.709, 12.76, 8.495], [4.697, 9.997, 6.465], [13.042, 1.581, 10.88], [5.217, 11.307, 2.588], [11.544, 4.648, 2.185], [9.014, 13.569, 11.038], [0.614, 5.715, 4.618]], "Se": [[14.167, 9.406, 13.14], [11.32, 12.488, 2.819], [2.964, 7.355, 11.819], [11.272, 10.002, 7.988], [4.735, 6.213, 0.606], [10.064, 9.03, 1.68], [1.627, 0.705, 4.363], [5.232, 0.693, 2.772], [14.139, 12.313, 5.461], [8.08, 3.872, 4.137], [6.402, 7.602, 11.969], [13.085, 1.319, 2.436], [8.592, 0.207, 4.875], [6.038, 8.761, 2.862], [2.07, 7.579, 8.126], [7.593, 9.383, 8.894], [8.025, 5.394, 0.647], [4.884, 13.364, 13.013], [3.999, 2.567, 13.763], [2.201, 8.604, 1.241]], "Te": [[8.545, 8.423, 5.881], [9.13, 5.015, 7.771], [12.024, 6.762, 13.053], [12.195, 8.861, 4.179], [1.272, 12.525, 1.429], [9.852, 10.119, 12.092], [2.754, 9.938, 4.444], [4.163, 10.568, 9.947], [0.088, 11.118, 9.746], [3.221, 3.934, 3.05], [9.369, 1.201, 1.381], [11.854, 13.005, 13.588], [5.463, 6.02, 8.784], [7.581, 12.122, 1.186]]}}, "run_times": ["melt and quench on a learned NEP in LAMMPS, and an anneal on PET-MAD-S 1.6, 6 runs (100 atoms): 1,154 to 1,196 s each on 4 vCPUs (AMD EPYC).", "r²SCAN+rVV10 relaxation in VASP, 6 runs (100 atoms): 626 to 1,309 s each on 16 vCPUs (AMD EPYC).", "r²SCAN response to a field in VASP, 2 runs (100 atoms): 2,762 to 3,820 s each on 16 vCPUs (AMD EPYC).", "r²SCAN+rVV10 force constants in VASP, 2 runs (100 atoms): 742 to 815 s each on 16 vCPUs (AMD EPYC, Intel Xeon).", "r²SCAN+rVV10 elastic constants in VASP, 6 runs (100 atoms): 790 to 1,164 s each on 16 vCPUs (AMD EPYC).", "HSE06 levels in VASP, 4 runs (100 atoms): 205 to 372 s each on 16 vCPUs (AMD EPYC).", "r²SCAN optical spectrum in VASP, 4 runs (100 atoms): 532 to 646 s each on 16 vCPUs (AMD EPYC).", "r²SCAN response to a field in VASP, with no result, 2 runs: 235 to 7,493 s each on 16 vCPUs (AMD EPYC)."]}